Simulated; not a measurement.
{"formula": "K2Si4O9", "space_group": "P-1", "property": "refractive index and optical absorption", "method": {"name": "r²SCAN by independent particles, moved to HSE06's gap, without excitons, local fields, phonons or spin–orbit coupling", "program": "dft", "known_error": "In our tests on 54 crystals with direct gaps over 1.2 eV, it missed the refractive index measured below the gap by 3% on average, while Abbe numbers were about a quarter too high, and absorption near the edge was often only half the measured."}, "notes": ["The onsets share the error of HSE06's gap. In our tests on 19 crystals other than halides to which it gave over 6 eV, HSE06 missed the measured gap, mostly an edge of absorption, by 0.65 eV on average, and was usually too narrow.", "The remaining notes are on the crystal's structure and ground state.", "The gap in r²SCAN is typically 20 to 30% too narrow, by our tests."], "structure": {"cell": {"a": 4.936, "b": 8.368, "c": 12.13, "alpha": 70.93, "beta": 89.74, "gamma": 89.05}, "sites": [["K", "2i", 0.2364, 0.4348, 0.1385], ["K", "2i", 0.2576, 0.9127, 0.6524], ["Si", "2i", 0.2048, 0.9418, 0.1459], ["Si", "2i", 0.2098, 0.6991, 0.3993], ["Si", "2i", 0.2842, 0.3174, 0.4462], ["Si", "2i", 0.2945, 0.8302, 0.9373], ["O", "2i", 0.0996, 0.2713, 0.5662], ["O", "2i", 0.1076, 0.9942, 0.86], ["O", "2i", 0.2317, 0.2052, 0.368], ["O", "2i", 0.2425, 0.8074, 0.0761], ["O", "2i", 0.2424, 0.5206, 0.3757], ["O", "2i", 0.2485, 0.6649, 0.9073], ["O", "2i", 0.2858, 0.8495, 0.2812], ["O", "2i", 0.3924, 0.1046, 0.0923], ["O", "2i", 0.4022, 0.7096, 0.5039]], "relaxed_in": "r²SCAN", "starting_structure": "a calculated one from the Materials Project"}, "values": {"refractive_index_at_long_wavelengths": 1.48, "electronic_permittivity": 2.2, "refractive_index_at_589_nm": 1.49, "refractive_index_at_589_nm_by_polarisation": {"perpendicular to the bc plane": 1.49, "at 46° from c": 1.49, "at 27° from b": 1.5}, "birefringence_at_long_wavelengths": 0.013, "birefringence_at_589_nm": 0.014, "abbe_number": 79, "onset_of_direct_absorption_at_1_per_μm_eV": 6.61, "onset_above_band_gap_eV": 0.34, "onset_of_direct_absorption_at_10_per_μm_eV": 8.81, "direct_absorption_at_589_nm_per_μm": 0, "efficiency_of_an_ideal_solar_cell_0.5_μm_thick_by_direct_absorption_percent": 0.0}, "measured": ["Measured on K2Si4O9 (amorphous): refractive index 1.495 (at 589 nm)."], "ground_state": {"method": "r²SCAN", "program": "dft", "energy_above_hull_meV_per_atom": 0, "magnetic_order": "none"}, "notes_on_the_results": {"notes": ["Every transition is moved up by 1.07 eV, which makes the least direct gap 6.36 eV, as in HSE06. The band gap in HSE06 is 6.27 eV, and without phonons nothing is absorbed between the two.", "The transition across r²SCAN's least direct gap, at Γ, is weak: its Kane energy 2|p|²/m is 0.25 eV, as a mean over polarisations. That is summed over the 2 transitions within about 0.03 eV of the lowest. The first transition at that point whose mean Kane energy is 1 eV or more lies 2.54 eV higher.", "Some polarisation reaches 1 per μm at 6.47 eV, and at 7.68 eV all of them do, a spread of 1.21 eV. The first polarisation lies at 47° from c and the last at 33° from b, 84° apart.", "Up to 13 eV, the mean ε₂, smoothed, has a peak of 2.2 at 12.3 eV."]}, "run_times": {"this_property": ["HSE06 single point with band energies (30 atoms, 18 k-points, bands at 6 k-points): 40 s on 16 vCPUs (AMD EPYC).", "r²SCAN single point with independent-particle optics, 2 runs (30 atoms, 36 k-points): 19 s (1 k-point for the optics, 60 empty bands) and 4.6 min (98 empty bands) on 16 vCPUs (AMD EPYC).", "Together these used 90 vCPU-minutes."]}}